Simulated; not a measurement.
{"material": "amorphous Sc₀.₉La₀.₁O₀.₉₁N₀.₃₉ on GaN", "family": "amorphous insulators on GaN and silicon carbide", "design": {"channel": "GaN", "host": "Sc", "guest": "La", "share": 0.1, "nitrogen": 0.3}, "what": "one periodic stack of amorphous Sc₀.₉La₀.₁O₀.₉₁N₀.₃₉ and GaN(0001), with two interfaces", "formula": "Ga120La5Sc45H18N142O51", "method": "Quenched from the melt with the learned potential PET-MAD, and partly relaxed in r²SCAN with the channel's inner planes held. The barriers use this stack's line-up, HSE06 edges for the channel, and dielectric-dependent PBE0 edges for the vibrating glass. The channel is two mirrored halves, whose backs are capped with hydrogen and face each other across a gap.", "check_against_measurements": {"summary": "Barriers for holes were compared with 18 photoemission values from three groups, mostly of simple oxides on GaN. A change of insulator within one group's values was 0.63 eV off, against 1.03 eV for predicting no change, but among the metal oxides alone it was hardly better than predicting no change. Barriers for electrons failed the same check (1.6 eV off, no better than no change), and oxynitrides, the interface's own dipole and the other properties are unchecked.", "properties": {"barrier for holes": {"bar": "missed, with an error in a change of 0.63 eV, where 0.5 was allowed and predicting no change gives 1.03", "least_change_taken_as_resolved": "0.65 eV"}}, "failed": {"barrier for electrons": "an error in a change of 1.63 eV, against a bar of 0.50 and 1.60 for predicting no change"}}, "known_limit": "Against 12 measured cases on GaN and SiC, ten of this method's conduction edges were within about 0.8 eV, as often high as low. MgO's was about 3 eV too low, and that of an oxide of Al and Ti 1.5 eV too high. So a change in the barrier for electrons between insulators was no better than predicting none.", "caveats": ["By our own rule, a cell is partly crystallised if its cations' strongest Bragg peak is over half a perfect crystal's. Glassy ones have 0.15 to 0.4 of it, and some lie between.", "The hybrid's gaps of these glasses can miss those of real films by about 2 eV either way. Silica's is 9.9 eV against a measured 8.9 (Afanas'ev and Stesmans, 2000), and MgO's barriers on GaN are 2.3 eV for holes and 0.1 for electrons, against a measured 1.2 and 2.8 (Supardan and colleagues, 2019)."], "quench_ps": 13.8, "partly_crystallised": false, "strongest_bragg_peak_of_the_cations": 0.26, "barriers_ev": {"electrons": 1.197, "holes": -0.491}, "r2scan_gap_at_one_k_point_ev": 1.369, "largest_force_left_ev_angstrom": 0.106, "structure_from_learned_potential": {"lattice_angstrom": [[9.567, 5.524, 0.0], [-9.567, 5.524, 0.0], [0.0, 0.0, 46.781]], "sites_fractional": [["Ga", 0.0005, 0.5027, 0.5994], ["Ga", 0.1653, 0.8347, 0.6006], ["Ga", 0.9976, 0.0006, 0.6], ["Ga", 0.1695, 0.3385, 0.6012], ["Ga", 0.3347, 0.6706, 0.5997], ["Ga", 0.329, 0.1675, 0.597], ["Ga", 0.5005, 0.4992, 0.5916], ["Ga", 0.6658, 0.8339, 0.6018], ["Ga", 0.4988, 0.0007, 0.5987], ["Ga", 0.6673, 0.3331, 0.602], ["Ga", 0.8344, 0.6667, 0.6009], ["Ga", 0.8332, 0.1672, 0.5994], ["N", 0.1677, 0.6684, 0.5862], ["N", 0.3306, 0.9997, 0.5856], ["N", 0.1623, 0.1689, 0.5856], ["N", 0.3352, 0.5044, 0.5855], ["N", 0.5003, 0.8342, 0.586], ["N", 0.5009, 0.3328, 0.585], ["N", 0.6684, 0.6679, 0.5863], ["N", 0.8311, 0.9985, 0.5861], ["N", 0.6666, 0.1676, 0.5861], ["N", 0.8325, 0.5003, 0.5866], ["N", 0.9982, 0.8339, 0.5867], ["N", 0.0017, 0.3365, 0.5863], ["Ga", 0.1666, 0.667, 0.5443], ["Ga", 0.3327, 0.9989, 0.544], ["Ga", 0.1651, 0.1668, 0.5441], ["Ga", 0.3315, 0.5003, 0.5433], ["Ga", 0.5005, 0.8335, 0.5444], ["Ga", 0.5009, 0.3316, 0.543], ["Ga", 0.6693, 0.6693, 0.5437], ["Ga", 0.8332, 1.0, 0.5445], ["Ga", 0.6671, 0.167, 0.5444], ["Ga", 0.833, 0.4998, 0.5447], ["Ga", 1.0, 0.8336, 0.5446], ["Ga", 0.0001, 0.3337, 0.5445], ["N", 0.0, 0.5, 0.5306], ["N", 0.1667, 0.8333, 0.5306], ["N", 0.0, 0.0, 0.5306], ["N", 0.1667, 0.3333, 0.5306], ["N", 0.3333, 0.6667, 0.5306], ["N", 0.3333, 0.1667, 0.5306], ["N", 0.5, 0.5, 0.5306], ["N", 0.6667, 0.8333, 0.5306], ["N", 0.5, 0.0, 0.5306], ["N", 0.6667, 0.3333, 0.5306], ["N", 0.8333, 0.6667, 0.5306], ["N", 0.8333, 0.1667, 0.5306], ["Ga", 0.0, 0.5, 0.4887], ["Ga", 0.1667, 0.8333, 0.4887], ["Ga", 0.0, 0.0, 0.4887], ["Ga", 0.1667, 0.3333, 0.4887], ["Ga", 0.3333, 0.6667, 0.4887], ["Ga", 0.3333, 0.1667, 0.4887], ["Ga", 0.5, 0.5, 0.4887], ["Ga", 0.6667, 0.8333, 0.4887], ["Ga", 0.5, 0.0, 0.4887], ["Ga", 0.6667, 0.3333, 0.4887], ["Ga", 0.8333, 0.6667, 0.4887], ["Ga", 0.8333, 0.1667, 0.4887], ["N", 0.1667, 0.6667, 0.475], ["N", 0.3333, 1.0, 0.475], ["N", 0.1667, 0.1667, 0.475], ["N", 0.3333, 0.5, 0.475], ["N", 0.5, 0.8333, 0.475], ["N", 0.5, 0.3333, 0.475], ["N", 0.6667, 0.6667, 0.475], ["N", 0.8333, 1.0, 0.475], ["N", 0.6667, 0.1667, 0.475], ["N", 0.8333, 0.5, 0.475], ["N", 0.0, 0.8333, 0.475], ["N", 1.0, 0.3333, 0.475], ["Ga", 0.1667, 0.6667, 0.4332], ["Ga", 0.3333, 1.0, 0.4332], ["Ga", 0.1667, 0.1667, 0.4332], ["Ga", 0.3333, 0.5, 0.4332], ["Ga", 0.5, 0.8333, 0.4332], ["Ga", 0.5, 0.3333, 0.4332], ["Ga", 0.6667, 0.6667, 0.4332], ["Ga", 0.8333, 1.0, 0.4332], ["Ga", 0.6667, 0.1667, 0.4332], ["Ga", 0.8333, 0.5, 0.4332], ["Ga", 0.0, 0.8333, 0.4332], ["Ga", 1.0, 0.3333, 0.4332], ["N", 0.0, 0.5, 0.4195], ["N", 0.1667, 0.8333, 0.4195], ["N", 0.0, 0.0, 0.4195], ["N", 0.1667, 0.3333, 0.4195], ["N", 0.3333, 0.6667, 0.4195], ["N", 0.3333, 0.1667, 0.4195], ["N", 0.5, 0.5, 0.4195], ["N", 0.6667, 0.8333, 0.4195], ["N", 0.5, 0.0, 0.4195], ["N", 0.6667, 0.3333, 0.4195], ["N", 0.8333, 0.6667, 0.4195], ["N", 0.8333, 0.1667, 0.4195], ["Ga", 0.0, 0.5, 0.3777], ["Ga", 0.1667, 0.8333, 0.3777], ["Ga", 0.0, 0.0, 0.3777], ["Ga", 0.1667, 0.3333, 0.3777], ["Ga", 0.3333, 0.6667, 0.3777], ["Ga", 0.3333, 0.1667, 0.3777], ["Ga", 0.5, 0.5, 0.3777], ["Ga", 0.6667, 0.8333, 0.3777], ["Ga", 0.5, 0.0, 0.3777], ["Ga", 0.6667, 0.3333, 0.3777], ["Ga", 0.8333, 0.6667, 0.3777], ["Ga", 0.8333, 0.1667, 0.3777], ["N", 0.1667, 0.6667, 0.364], ["N", 0.3333, 1.0, 0.364], ["N", 0.1667, 0.1667, 0.364], ["N", 0.3333, 0.5, 0.364], ["N", 0.5, 0.8333, 0.364], ["N", 0.5, 0.3333, 0.364], ["N", 0.6667, 0.6667, 0.364], ["N", 0.8333, 1.0, 0.364], ["N", 0.6667, 0.1667, 0.364], ["N", 0.8333, 0.5, 0.364], ["N", 0.0, 0.8333, 0.364], ["N", 1.0, 0.3333, 0.364], ["H", 0.3333, 1.0, 0.3422], ["H", 0.1667, 0.1667, 0.3422], ["H", 0.3333, 0.5, 0.3422], ["H", 0.5, 0.8333, 0.3422], ["H", 0.6667, 0.6667, 0.3422], ["H", 0.6667, 0.1667, 0.3422], ["H", 0.8333, 0.5, 0.3422], ["H", 0.0, 0.8333, 0.3422], ["H", 1.0, 0.3333, 0.3422], ["Ga", 0.0041, 0.4986, 0.9975], ["Ga", 0.1716, 0.8372, 0.9976], ["Ga", 0.0007, 0.9998, 0.0105], ["Ga", 0.1668, 0.3297, 0.9996], ["Ga", 0.3332, 0.6679, 0.0067], ["Ga", 0.342, 0.1667, 0.9995], ["Ga", 0.505, 0.5018, 0.9994], ["Ga", 0.6695, 0.832, 0.0005], ["Ga", 0.5057, 0.0047, 0.9974], ["Ga", 0.6755, 0.3397, 0.9981], ["Ga", 0.8389, 0.6664, 0.9963], ["Ga", 0.835, 0.1708, 0.0026], ["N", 0.1676, 0.6693, 0.0137], ["N", 0.3374, 0.9998, 0.0133], ["N", 0.1722, 0.1669, 0.014], ["N", 0.3346, 0.499, 0.0126], ["N", 0.5028, 0.8348, 0.0135], ["N", 0.5032, 0.3363, 0.0134], ["N", 0.6711, 0.6668, 0.0129], ["N", 0.8323, 0.9997, 0.015], ["N", 0.6677, 0.1693, 0.0141], ["N", 0.8416, 0.5039, 0.0134], ["N", 0.0028, 0.8326, 0.0138], ["N", 0.0058, 0.3345, 0.0144], ["Ga", 0.1644, 0.6665, 0.0558], ["Ga", 0.3339, 0.9996, 0.0548], ["Ga", 0.1705, 0.1693, 0.0566], ["Ga", 0.3341, 0.4987, 0.0559], ["Ga", 0.5015, 0.8357, 0.0559], ["Ga", 0.5014, 0.3337, 0.055], ["Ga", 0.668, 0.6661, 0.0549], ["Ga", 0.8309, 0.0001, 0.0572], ["Ga", 0.6657, 0.1676, 0.0553], ["Ga", 0.8341, 0.5, 0.0546], ["Ga", 0.9999, 0.8292, 0.0561], ["Ga", 0.001, 0.3347, 0.0557], ["N", 0.0, 0.5, 0.0692], ["N", 0.1667, 0.8333, 0.0692], ["N", 0.0, 0.0, 0.0692], ["N", 0.1667, 0.3333, 0.0692], ["N", 0.3333, 0.6667, 0.0692], ["N", 0.3333, 0.1667, 0.0692], ["N", 0.5, 0.5, 0.0692], ["N", 0.6667, 0.8333, 0.0692], ["N", 0.5, 0.0, 0.0692], ["N", 0.6667, 0.3333, 0.0692], ["N", 0.8333, 0.6667, 0.0692], ["N", 0.8333, 0.1667, 0.0692], ["Ga", 0.0, 0.5, 0.111], ["Ga", 0.1667, 0.8333, 0.111], ["Ga", 0.0, 0.0, 0.111], ["Ga", 0.1667, 0.3333, 0.111], ["Ga", 0.3333, 0.6667, 0.111], ["Ga", 0.3333, 0.1667, 0.111], ["Ga", 0.5, 0.5, 0.111], ["Ga", 0.6667, 0.8333, 0.111], ["Ga", 0.5, 0.0, 0.111], ["Ga", 0.6667, 0.3333, 0.111], ["Ga", 0.8333, 0.6667, 0.111], ["Ga", 0.8333, 0.1667, 0.111], ["N", 0.1667, 0.6667, 0.1247], ["N", 0.3333, 1.0, 0.1247], ["N", 0.1667, 0.1667, 0.1247], ["N", 0.3333, 0.5, 0.1247], ["N", 0.5, 0.8333, 0.1247], ["N", 0.5, 0.3333, 0.1247], ["N", 0.6667, 0.6667, 0.1247], ["N", 0.8333, 1.0, 0.1247], ["N", 0.6667, 0.1667, 0.1247], ["N", 0.8333, 0.5, 0.1247], ["N", 0.0, 0.8333, 0.1247], ["N", 1.0, 0.3333, 0.1247], ["Ga", 0.1667, 0.6667, 0.1666], ["Ga", 0.3333, 1.0, 0.1666], ["Ga", 0.1667, 0.1667, 0.1666], ["Ga", 0.3333, 0.5, 0.1666], ["Ga", 0.5, 0.8333, 0.1666], ["Ga", 0.5, 0.3333, 0.1666], ["Ga", 0.6667, 0.6667, 0.1666], ["Ga", 0.8333, 1.0, 0.1666], ["Ga", 0.6667, 0.1667, 0.1666], ["Ga", 0.8333, 0.5, 0.1666], ["Ga", 0.0, 0.8333, 0.1666], ["Ga", 1.0, 0.3333, 0.1666], ["N", 0.0, 0.5, 0.1802], ["N", 0.1667, 0.8333, 0.1802], ["N", 0.0, 0.0, 0.1802], ["N", 0.1667, 0.3333, 0.1802], ["N", 0.3333, 0.6667, 0.1802], ["N", 0.3333, 0.1667, 0.1802], ["N", 0.5, 0.5, 0.1802], ["N", 0.6667, 0.8333, 0.1802], ["N", 0.5, 0.0, 0.1802], ["N", 0.6667, 0.3333, 0.1802], ["N", 0.8333, 0.6667, 0.1802], ["N", 0.8333, 0.1667, 0.1802], ["Ga", 0.0, 0.5, 0.2221], ["Ga", 0.1667, 0.8333, 0.2221], ["Ga", 0.0, 0.0, 0.2221], ["Ga", 0.1667, 0.3333, 0.2221], ["Ga", 0.3333, 0.6667, 0.2221], ["Ga", 0.3333, 0.1667, 0.2221], ["Ga", 0.5, 0.5, 0.2221], ["Ga", 0.6667, 0.8333, 0.2221], ["Ga", 0.5, 0.0, 0.2221], ["Ga", 0.6667, 0.3333, 0.2221], ["Ga", 0.8333, 0.6667, 0.2221], ["Ga", 0.8333, 0.1667, 0.2221], ["N", 0.1667, 0.6667, 0.2358], ["N", 0.3333, 1.0, 0.2358], ["N", 0.1667, 0.1667, 0.2358], ["N", 0.3333, 0.5, 0.2358], ["N", 0.5, 0.8333, 0.2358], ["N", 0.5, 0.3333, 0.2358], ["N", 0.6667, 0.6667, 0.2358], ["N", 0.8333, 1.0, 0.2358], ["N", 0.6667, 0.1667, 0.2358], ["N", 0.8333, 0.5, 0.2358], ["N", 0.0, 0.8333, 0.2358], ["N", 1.0, 0.3333, 0.2358], ["H", 0.3333, 1.0, 0.2576], ["H", 0.1667, 0.1667, 0.2576], ["H", 0.3333, 0.5, 0.2576], ["H", 0.5, 0.8333, 0.2576], ["H", 0.6667, 0.6667, 0.2576], ["H", 0.6667, 0.1667, 0.2576], ["H", 0.8333, 0.5, 0.2576], ["H", 0.0, 0.8333, 0.2576], ["H", 1.0, 0.3333, 0.2576], ["O", 0.8104, 0.1882, 0.7391], ["N", 0.8525, 0.6795, 0.9562], ["N", 0.6626, 0.8261, 0.6418], ["N", 0.1933, 0.3627, 0.6409], ["Sc", 0.3784, 0.1644, 0.8808], ["O", 0.4145, 0.6531, 0.7554], ["Sc", 0.0065, 0.3351, 0.6598], ["Sc", 0.6792, 0.6589, 0.6664], ["O", 0.8123, 0.331, 0.86], ["O", 0.3079, 0.2836, 0.8565], ["O", 0.0429, 0.3747, 0.8959], ["O", 0.8563, 0.1704, 0.6385], ["O", 0.806, 0.8377, 0.847], ["O", 0.8031, 0.8392, 0.689], ["Sc", 0.6763, 0.5224, 0.9385], ["O", 0.1842, 0.9044, 0.8363], ["Sc", 0.4766, 0.16, 0.6547], ["Sc", 0.3152, 0.9817, 0.7182], ["N", 0.8805, 0.3729, 0.6927], ["O", 0.206, 0.0668, 0.6907], ["O", 0.3423, 0.6213, 0.8639], ["O", 0.4903, 0.4806, 0.6751], ["O", 0.6125, 0.5308, 0.8306], ["Sc", 0.7989, 0.8696, 0.8901], ["Sc", 0.3381, 0.8745, 0.9362], ["O", 0.3171, 0.793, 0.8054], ["O", 0.9839, 0.8567, 0.8995], ["Sc", 0.5323, 0.7025, 0.9343], ["La", 0.8918, 0.5555, 0.7358], ["Sc", 0.0418, 0.3962, 0.7892], ["Sc", 0.5473, 0.1946, 0.9368], ["N", 0.168, 0.7705, 0.7009], ["O", 0.9461, 0.9766, 0.7395], ["Sc", 0.0196, 0.348, 0.7198], ["O", 0.003, 0.0067, 0.6407], ["O", 0.4989, 0.5144, 0.9582], ["Sc", 0.6867, 0.2188, 0.7692], ["N", 0.3389, 0.9655, 0.8961], ["O", 0.483, 0.9956, 0.6384], ["Sc", 0.1469, 0.1482, 0.7241], ["Sc", 0.1421, 0.2531, 0.8843], ["O", 0.1634, 0.2958, 0.9601], ["N", 0.4991, 0.1609, 0.8463], ["O", 0.2107, 0.0196, 0.7481], ["N", 0.5181, 0.0103, 0.9574], ["O", 0.2131, 0.1556, 0.9086], ["O", 0.6896, 0.3439, 0.8006], ["O", 0.5011, 0.3272, 0.9088], ["Sc", 0.6939, 0.195, 0.8296], ["O", 0.9523, 0.6671, 0.8477], ["O", 0.6668, 0.8421, 0.9611], ["N", 0.9393, 0.7209, 0.7868], ["O", 0.4525, 0.7135, 0.6931], ["Sc", 0.523, 0.3282, 0.8184], ["N", 0.8992, 0.0684, 0.9106], ["La", 0.0609, 0.985, 0.9399], ["Sc", 0.8151, 0.4751, 0.6628], ["Sc", 0.28, 0.6856, 0.724], ["Sc", 0.9777, 0.5074, 0.8612], ["N", 0.1621, 0.8382, 0.9573], ["O", 0.6719, 0.336, 0.7383], ["Sc", 0.2305, 0.5722, 0.9011], ["Sc", 0.5438, 0.3849, 0.7089], ["O", 0.3437, 0.1688, 0.9598], ["O", 0.1801, 0.512, 0.691], ["O", 0.5419, 0.0609, 0.7931], ["Sc", 0.8902, 0.0888, 0.7648], ["Sc", 0.8561, 0.0241, 0.8279], ["Sc", 0.5394, 0.9851, 0.8804], ["N", 0.085, 0.5144, 0.7511], ["O", 0.8277, 0.6572, 0.6409], ["N", 0.0032, 0.0541, 0.7977], ["N", 0.7065, 0.0433, 0.8531], ["N", 0.429, 0.8995, 0.7364], ["O", 0.6517, 0.6547, 0.9067], ["N", 0.031, 0.494, 0.9579], ["O", 0.0152, 0.1799, 0.8505], ["O", 0.6701, 0.1422, 0.9076], ["Sc", 0.3658, 0.0228, 0.8155], ["O", 0.8485, 0.2116, 0.797], ["Sc", 0.1695, 0.6729, 0.6621], ["Sc", 0.2861, 0.6031, 0.8223], ["O", 0.3386, 0.1844, 0.8023], ["Sc", 0.0943, 0.7202, 0.8113], ["La", 0.0176, 0.8457, 0.6767], ["O", 0.3376, 0.68, 0.6405], ["Sc", 0.3409, 0.3234, 0.9374], ["N", 0.0361, 0.198, 0.6901], ["La", 0.4892, 0.5221, 0.8712], ["Sc", 0.1225, 0.8332, 0.8766], ["Sc", 0.8128, 0.686, 0.8232], ["Sc", 0.1697, 0.1788, 0.6584], ["O", 0.0029, 0.5101, 0.6402], ["N", 0.2416, 0.4177, 0.8014], ["N", 0.7511, 0.5597, 0.698], ["Sc", 0.0105, 0.6501, 0.94], ["O", 0.6731, 0.0074, 0.6884], ["O", 0.3661, 0.3461, 0.7312], ["Sc", 0.3016, 0.444, 0.7587], ["N", 0.6718, 0.3588, 0.9587], ["Sc", 0.8342, 0.0093, 0.6641], ["Sc", 0.7067, 0.0206, 0.9378], ["Sc", 0.0063, 0.3169, 0.9416], ["La", 0.6452, 0.8316, 0.7248], ["Sc", 0.7033, 0.1985, 0.7047], ["O", 0.0907, 0.6498, 0.8961], ["O", 0.6888, 0.9205, 0.7718], ["Sc", 0.1825, 0.2177, 0.8171], ["O", 0.3253, 0.1736, 0.636], ["N", 0.6534, 0.3247, 0.6418], ["Sc", 0.5186, 0.859, 0.6604], ["N", 0.0813, 0.5333, 0.8238], ["O", 0.8495, 0.1672, 0.9638], ["O", 0.6006, 0.8651, 0.9049], ["O", 0.3457, 0.6927, 0.9328], ["O", 0.3065, 0.4385, 0.9066], ["Sc", 0.3389, 0.5231, 0.6675], ["Sc", 0.847, 0.1876, 0.8818], ["Sc", 0.0347, 0.9253, 0.7711], ["O", 0.4991, 0.1758, 0.6974], ["O", 0.148, 0.8143, 0.6397], ["O", 0.0938, 0.2674, 0.7519], ["Sc", 0.4793, 0.865, 0.775]]}, "structure_after_r2scan": {"lattice_angstrom": [[9.567, 5.524, 0.0], [-9.567, 5.524, 0.0], [0.0, 0.0, 46.781]], "sites_fractional": [["Ga", 0.998, 0.501, 0.5997], ["Ga", 0.1637, 0.8334, 0.6007], ["Ga", 0.9961, 0.9997, 0.6003], ["Ga", 0.1676, 0.3373, 0.6015], ["Ga", 0.3329, 0.6691, 0.5999], ["Ga", 0.3266, 0.1659, 0.5972], ["Ga", 0.4991, 0.4983, 0.5926], ["Ga", 0.6644, 0.8328, 0.6021], ["Ga", 0.4973, 0.9993, 0.5987], ["Ga", 0.6648, 0.3314, 0.6019], ["Ga", 0.8327, 0.6655, 0.6014], ["Ga", 0.8318, 0.1658, 0.5995], ["N", 0.1659, 0.6669, 0.5864], ["N", 0.3291, 0.9984, 0.5856], ["N", 0.1605, 0.1678, 0.5856], ["N", 0.334, 0.5036, 0.5857], ["N", 0.4985, 0.8328, 0.586], ["N", 0.4983, 0.3315, 0.5851], ["N", 0.6672, 0.6666, 0.5864], ["N", 0.8301, 0.9976, 0.5861], ["N", 0.6653, 0.1661, 0.586], ["N", 0.831, 0.4996, 0.5866], ["N", 0.9967, 0.8329, 0.5868], ["N", 0.9998, 0.3356, 0.5863], ["Ga", 0.1664, 0.6668, 0.5447], ["Ga", 0.3325, 0.9988, 0.5442], ["Ga", 0.1648, 0.1667, 0.5443], ["Ga", 0.3315, 0.5004, 0.5437], ["Ga", 0.5003, 0.8334, 0.5446], ["Ga", 0.5006, 0.3318, 0.5434], ["Ga", 0.6691, 0.669, 0.5441], ["Ga", 0.8331, 0.9998, 0.5448], ["Ga", 0.6669, 0.1668, 0.5446], ["Ga", 0.833, 0.4999, 0.545], ["Ga", 0.9998, 0.8335, 0.545], ["Ga", 0.9999, 0.3337, 0.5448], ["N", 0.0, 0.5, 0.5306], ["N", 0.1667, 0.8333, 0.5306], ["N", 0.0, 0.0, 0.5306], ["N", 0.1667, 0.3333, 0.5306], ["N", 0.3333, 0.6667, 0.5306], ["N", 0.3333, 0.1667, 0.5306], ["N", 0.5, 0.5, 0.5306], ["N", 0.6667, 0.8333, 0.5306], ["N", 0.5, 0.0, 0.5306], ["N", 0.6667, 0.3333, 0.5306], ["N", 0.8333, 0.6667, 0.5306], ["N", 0.8333, 0.1667, 0.5306], ["Ga", 0.0, 0.5, 0.4887], ["Ga", 0.1667, 0.8333, 0.4887], ["Ga", 0.0, 0.0, 0.4887], ["Ga", 0.1667, 0.3333, 0.4887], ["Ga", 0.3333, 0.6667, 0.4887], ["Ga", 0.3333, 0.1667, 0.4887], ["Ga", 0.5, 0.5, 0.4887], ["Ga", 0.6667, 0.8333, 0.4887], ["Ga", 0.5, 0.0, 0.4887], ["Ga", 0.6667, 0.3333, 0.4887], ["Ga", 0.8333, 0.6667, 0.4887], ["Ga", 0.8333, 0.1667, 0.4887], ["N", 0.1667, 0.6667, 0.475], ["N", 0.3333, 1.0, 0.475], ["N", 0.1667, 0.1667, 0.475], ["N", 0.3333, 0.5, 0.475], ["N", 0.5, 0.8333, 0.475], ["N", 0.5, 0.3333, 0.475], ["N", 0.6667, 0.6667, 0.475], ["N", 0.8333, 1.0, 0.475], ["N", 0.6667, 0.1667, 0.475], ["N", 0.8333, 0.5, 0.475], ["N", 0.0, 0.8333, 0.475], ["N", 1.0, 0.3333, 0.475], ["Ga", 0.1667, 0.6667, 0.4332], ["Ga", 0.3333, 1.0, 0.4332], ["Ga", 0.1667, 0.1667, 0.4332], ["Ga", 0.3333, 0.5, 0.4332], ["Ga", 0.5, 0.8333, 0.4332], ["Ga", 0.5, 0.3333, 0.4332], ["Ga", 0.6667, 0.6667, 0.4332], ["Ga", 0.8333, 1.0, 0.4332], ["Ga", 0.6667, 0.1667, 0.4332], ["Ga", 0.8333, 0.5, 0.4332], ["Ga", 0.0, 0.8333, 0.4332], ["Ga", 1.0, 0.3333, 0.4332], ["N", 0.0, 0.5, 0.4195], ["N", 0.1667, 0.8333, 0.4195], ["N", 0.0, 0.0, 0.4195], ["N", 0.1667, 0.3333, 0.4195], ["N", 0.3333, 0.6667, 0.4195], ["N", 0.3333, 0.1667, 0.4195], ["N", 0.5, 0.5, 0.4195], ["N", 0.6667, 0.8333, 0.4195], ["N", 0.5, 0.0, 0.4195], ["N", 0.6667, 0.3333, 0.4195], ["N", 0.8333, 0.6667, 0.4195], ["N", 0.8333, 0.1667, 0.4195], ["Ga", 0.0, 0.5, 0.3777], ["Ga", 0.1667, 0.8333, 0.3777], ["Ga", 0.0, 0.0, 0.3777], ["Ga", 0.1667, 0.3333, 0.3777], ["Ga", 0.3333, 0.6667, 0.3777], ["Ga", 0.3333, 0.1667, 0.3777], ["Ga", 0.5, 0.5, 0.3777], ["Ga", 0.6667, 0.8333, 0.3777], ["Ga", 0.5, 0.0, 0.3777], ["Ga", 0.6667, 0.3333, 0.3777], ["Ga", 0.8333, 0.6667, 0.3777], ["Ga", 0.8333, 0.1667, 0.3777], ["N", 0.1667, 0.6667, 0.364], ["N", 0.3333, 1.0, 0.364], ["N", 0.1667, 0.1667, 0.364], ["N", 0.3333, 0.5, 0.364], ["N", 0.5, 0.8333, 0.364], ["N", 0.5, 0.3333, 0.364], ["N", 0.6667, 0.6667, 0.364], ["N", 0.8333, 1.0, 0.364], ["N", 0.6667, 0.1667, 0.364], ["N", 0.8333, 0.5, 0.364], ["N", 0.0, 0.8333, 0.364], ["N", 1.0, 0.3333, 0.364], ["H", 0.3333, 1.0, 0.3422], ["H", 0.1667, 0.1667, 0.3422], ["H", 0.3333, 0.5, 0.3422], ["H", 0.5, 0.8333, 0.3422], ["H", 0.6667, 0.6667, 0.3422], ["H", 0.6667, 0.1667, 0.3422], ["H", 0.8333, 0.5, 0.3422], ["H", 0.0, 0.8333, 0.3422], ["H", 1.0, 0.3333, 0.3422], ["Ga", 0.0029, 0.4973, 0.9969], ["Ga", 0.1703, 0.8362, 0.9974], ["Ga", 0.9999, 0.9991, 0.0107], ["Ga", 0.1652, 0.3283, 0.9995], ["Ga", 0.3319, 0.6668, 0.0058], ["Ga", 0.341, 0.1655, 0.9993], ["Ga", 0.504, 0.501, 0.9993], ["Ga", 0.6679, 0.831, 0.0003], ["Ga", 0.5041, 0.0038, 0.9972], ["Ga", 0.6739, 0.3388, 0.9978], ["Ga", 0.8374, 0.6644, 0.9961], ["Ga", 0.8332, 0.1703, 0.0026], ["N", 0.1665, 0.668, 0.0136], ["N", 0.3361, 0.9989, 0.0135], ["N", 0.1716, 0.1661, 0.0142], ["N", 0.3335, 0.4981, 0.0126], ["N", 0.5015, 0.8335, 0.0135], ["N", 0.5017, 0.3355, 0.0135], ["N", 0.67, 0.666, 0.013], ["N", 0.8315, 0.9991, 0.0149], ["N", 0.6663, 0.1687, 0.0142], ["N", 0.8406, 0.5025, 0.0134], ["N", 0.0015, 0.8318, 0.0138], ["N", 0.0049, 0.3336, 0.0144], ["Ga", 0.1644, 0.6664, 0.0554], ["Ga", 0.3339, 0.9996, 0.0547], ["Ga", 0.1706, 0.1694, 0.0564], ["Ga", 0.334, 0.4988, 0.0556], ["Ga", 0.5011, 0.8354, 0.0556], ["Ga", 0.5013, 0.3337, 0.0548], ["Ga", 0.6679, 0.666, 0.0547], ["Ga", 0.8306, 0.0, 0.0569], ["Ga", 0.6653, 0.1676, 0.0552], ["Ga", 0.834, 0.4997, 0.0543], ["Ga", 0.9998, 0.8289, 0.0559], ["Ga", 0.0009, 0.3348, 0.0554], ["N", 0.0, 0.5, 0.0692], ["N", 0.1667, 0.8333, 0.0692], ["N", 0.0, 0.0, 0.0692], ["N", 0.1667, 0.3333, 0.0692], ["N", 0.3333, 0.6667, 0.0692], ["N", 0.3333, 0.1667, 0.0692], ["N", 0.5, 0.5, 0.0692], ["N", 0.6667, 0.8333, 0.0692], ["N", 0.5, 0.0, 0.0692], ["N", 0.6667, 0.3333, 0.0692], ["N", 0.8333, 0.6667, 0.0692], ["N", 0.8333, 0.1667, 0.0692], ["Ga", 0.0, 0.5, 0.111], ["Ga", 0.1667, 0.8333, 0.111], ["Ga", 0.0, 0.0, 0.111], ["Ga", 0.1667, 0.3333, 0.111], ["Ga", 0.3333, 0.6667, 0.111], ["Ga", 0.3333, 0.1667, 0.111], ["Ga", 0.5, 0.5, 0.111], ["Ga", 0.6667, 0.8333, 0.111], ["Ga", 0.5, 0.0, 0.111], ["Ga", 0.6667, 0.3333, 0.111], ["Ga", 0.8333, 0.6667, 0.111], ["Ga", 0.8333, 0.1667, 0.111], ["N", 0.1667, 0.6667, 0.1247], ["N", 0.3333, 1.0, 0.1247], ["N", 0.1667, 0.1667, 0.1247], ["N", 0.3333, 0.5, 0.1247], ["N", 0.5, 0.8333, 0.1247], ["N", 0.5, 0.3333, 0.1247], ["N", 0.6667, 0.6667, 0.1247], ["N", 0.8333, 1.0, 0.1247], ["N", 0.6667, 0.1667, 0.1247], ["N", 0.8333, 0.5, 0.1247], ["N", 0.0, 0.8333, 0.1247], ["N", 1.0, 0.3333, 0.1247], ["Ga", 0.1667, 0.6667, 0.1666], ["Ga", 0.3333, 1.0, 0.1666], ["Ga", 0.1667, 0.1667, 0.1666], ["Ga", 0.3333, 0.5, 0.1666], ["Ga", 0.5, 0.8333, 0.1666], ["Ga", 0.5, 0.3333, 0.1666], ["Ga", 0.6667, 0.6667, 0.1666], ["Ga", 0.8333, 1.0, 0.1666], ["Ga", 0.6667, 0.1667, 0.1666], ["Ga", 0.8333, 0.5, 0.1666], ["Ga", 0.0, 0.8333, 0.1666], ["Ga", 1.0, 0.3333, 0.1666], ["N", 0.0, 0.5, 0.1802], ["N", 0.1667, 0.8333, 0.1802], ["N", 0.0, 0.0, 0.1802], ["N", 0.1667, 0.3333, 0.1802], ["N", 0.3333, 0.6667, 0.1802], ["N", 0.3333, 0.1667, 0.1802], ["N", 0.5, 0.5, 0.1802], ["N", 0.6667, 0.8333, 0.1802], ["N", 0.5, 0.0, 0.1802], ["N", 0.6667, 0.3333, 0.1802], ["N", 0.8333, 0.6667, 0.1802], ["N", 0.8333, 0.1667, 0.1802], ["Ga", 0.0, 0.5, 0.2221], ["Ga", 0.1667, 0.8333, 0.2221], ["Ga", 0.0, 0.0, 0.2221], ["Ga", 0.1667, 0.3333, 0.2221], ["Ga", 0.3333, 0.6667, 0.2221], ["Ga", 0.3333, 0.1667, 0.2221], ["Ga", 0.5, 0.5, 0.2221], ["Ga", 0.6667, 0.8333, 0.2221], ["Ga", 0.5, 0.0, 0.2221], ["Ga", 0.6667, 0.3333, 0.2221], ["Ga", 0.8333, 0.6667, 0.2221], ["Ga", 0.8333, 0.1667, 0.2221], ["N", 0.1667, 0.6667, 0.2358], ["N", 0.3333, 1.0, 0.2358], ["N", 0.1667, 0.1667, 0.2358], ["N", 0.3333, 0.5, 0.2358], ["N", 0.5, 0.8333, 0.2358], ["N", 0.5, 0.3333, 0.2358], ["N", 0.6667, 0.6667, 0.2358], ["N", 0.8333, 1.0, 0.2358], ["N", 0.6667, 0.1667, 0.2358], ["N", 0.8333, 0.5, 0.2358], ["N", 0.0, 0.8333, 0.2358], ["N", 1.0, 0.3333, 0.2358], ["H", 0.3333, 1.0, 0.2576], ["H", 0.1667, 0.1667, 0.2576], ["H", 0.3333, 0.5, 0.2576], ["H", 0.5, 0.8333, 0.2576], ["H", 0.6667, 0.6667, 0.2576], ["H", 0.6667, 0.1667, 0.2576], ["H", 0.8333, 0.5, 0.2576], ["H", 0.0, 0.8333, 0.2576], ["H", 1.0, 0.3333, 0.2576], ["O", 0.8016, 0.1832, 0.7393], ["N", 0.8488, 0.6758, 0.9562], ["N", 0.6581, 0.8225, 0.6418], ["N", 0.189, 0.3608, 0.641], ["Sc", 0.3742, 0.1627, 0.881], ["O", 0.4067, 0.652, 0.7559], ["Sc", 0.0005, 0.3312, 0.6603], ["Sc", 0.6736, 0.6535, 0.6675], ["O", 0.8111, 0.3301, 0.8602], ["O", 0.307, 0.2843, 0.8569], ["O", 0.0406, 0.3739, 0.8962], ["O", 0.8524, 0.1673, 0.6384], ["O", 0.7991, 0.8325, 0.8479], ["O", 0.798, 0.8363, 0.6892], ["Sc", 0.6721, 0.5206, 0.9383], ["O", 0.1793, 0.9028, 0.8371], ["Sc", 0.4708, 0.1554, 0.6545], ["Sc", 0.3081, 0.9797, 0.7186], ["N", 0.8693, 0.3646, 0.6925], ["O", 0.1995, 0.0651, 0.6913], ["O", 0.3367, 0.6203, 0.8645], ["O", 0.4822, 0.4739, 0.6751], ["O", 0.6076, 0.5273, 0.8313], ["Sc", 0.7947, 0.8686, 0.8907], ["Sc", 0.3344, 0.8722, 0.9361], ["O", 0.3107, 0.7906, 0.8058], ["O", 0.9793, 0.8561, 0.8997], ["Sc", 0.5294, 0.7014, 0.9343], ["La", 0.8791, 0.5516, 0.7377], ["Sc", 0.0366, 0.3935, 0.7893], ["Sc", 0.5433, 0.1921, 0.9367], ["N", 0.1662, 0.77, 0.7003], ["O", 0.9365, 0.9745, 0.7402], ["Sc", 0.0097, 0.3456, 0.7202], ["O", 0.9991, 0.0054, 0.6406], ["O", 0.4971, 0.5135, 0.9585], ["Sc", 0.677, 0.2129, 0.7696], ["N", 0.3355, 0.9647, 0.8967], ["O", 0.4787, 0.9914, 0.6382], ["Sc", 0.1372, 0.1452, 0.7248], ["Sc", 0.1416, 0.2551, 0.8843], ["O", 0.1597, 0.2918, 0.9602], ["N", 0.496, 0.1573, 0.8471], ["O", 0.1995, 0.0138, 0.7484], ["N", 0.5142, 0.0084, 0.9574], ["O", 0.2111, 0.1566, 0.9087], ["O", 0.68, 0.3399, 0.8006], ["O", 0.4979, 0.3255, 0.9092], ["Sc", 0.6917, 0.1951, 0.8296], ["O", 0.9498, 0.6644, 0.8485], ["O", 0.6648, 0.8409, 0.9612], ["N", 0.9314, 0.7169, 0.7875], ["O", 0.4449, 0.7097, 0.6933], ["Sc", 0.5154, 0.3244, 0.8192], ["N", 0.8966, 0.0693, 0.9118], ["La", 0.0576, 0.9858, 0.9394], ["Sc", 0.8073, 0.4692, 0.663], ["Sc", 0.2727, 0.6827, 0.7243], ["Sc", 0.9775, 0.5056, 0.8617], ["N", 0.1584, 0.8343, 0.9574], ["O", 0.6601, 0.3289, 0.7383], ["Sc", 0.2275, 0.5712, 0.9018], ["Sc", 0.5333, 0.3771, 0.7093], ["O", 0.3418, 0.167, 0.9599], ["O", 0.1704, 0.5087, 0.6913], ["O", 0.536, 0.0564, 0.7939], ["Sc", 0.8822, 0.0878, 0.7657], ["Sc", 0.8513, 0.0189, 0.8288], ["Sc", 0.5357, 0.9857, 0.8805], ["N", 0.0773, 0.5129, 0.7515], ["O", 0.8221, 0.6534, 0.6412], ["N", 0.998, 0.0533, 0.7983], ["N", 0.7035, 0.0413, 0.8535], ["N", 0.4218, 0.8979, 0.7366], ["O", 0.6494, 0.6539, 0.9069], ["N", 0.0284, 0.4912, 0.9575], ["O", 0.0108, 0.1748, 0.8515], ["O", 0.6664, 0.1404, 0.9077], ["Sc", 0.3609, 0.0189, 0.816], ["O", 0.8417, 0.2113, 0.797], ["Sc", 0.1645, 0.6683, 0.6621], ["Sc", 0.2826, 0.602, 0.8226], ["O", 0.332, 0.1787, 0.8032], ["Sc", 0.0898, 0.7182, 0.8117], ["La", 0.0143, 0.8432, 0.6769], ["O", 0.3333, 0.676, 0.6405], ["Sc", 0.3395, 0.3225, 0.9374], ["N", 0.0308, 0.1959, 0.6901], ["La", 0.4868, 0.5239, 0.871], ["Sc", 0.1174, 0.83, 0.8769], ["Sc", 0.8083, 0.6814, 0.8244], ["Sc", 0.1649, 0.1765, 0.659], ["O", 0.9963, 0.5058, 0.6403], ["N", 0.2378, 0.4156, 0.8019], ["N", 0.7422, 0.5532, 0.6981], ["Sc", 0.0081, 0.6486, 0.9399], ["O", 0.6662, 0.0037, 0.6881], ["O", 0.3555, 0.3424, 0.7312], ["Sc", 0.294, 0.4423, 0.7588], ["N", 0.6671, 0.3568, 0.9587], ["Sc", 0.8284, 0.0059, 0.6645], ["Sc", 0.7035, 0.0193, 0.9378], ["Sc", 0.0026, 0.3121, 0.9414], ["La", 0.6412, 0.8343, 0.7252], ["Sc", 0.6928, 0.1927, 0.7055], ["O", 0.089, 0.6495, 0.897], ["O", 0.6812, 0.9191, 0.7722], ["Sc", 0.1778, 0.2146, 0.8178], ["O", 0.3183, 0.167, 0.636], ["N", 0.6464, 0.3212, 0.6414], ["Sc", 0.5128, 0.8544, 0.6607], ["N", 0.0783, 0.5318, 0.824], ["O", 0.8449, 0.1671, 0.964], ["O", 0.5967, 0.8635, 0.9052], ["O", 0.3428, 0.6911, 0.9341], ["O", 0.3053, 0.4393, 0.9074], ["Sc", 0.3319, 0.5193, 0.6686], ["Sc", 0.8441, 0.1868, 0.882], ["Sc", 0.0251, 0.922, 0.7716], ["O", 0.4915, 0.1719, 0.697], ["O", 0.1438, 0.8103, 0.6396], ["O", 0.0855, 0.2669, 0.7524], ["Sc", 0.4711, 0.8611, 0.7753]]}, "definitions": "The barrier for holes is the channel's valence edge less the insulator's, and that for electrons is the insulator's conduction edge less the channel's. By our own rule, the glass's valence edge passes over one filled level for every 20 anions, which in oxides usually puts it 0.2 to 0.7 eV under the highest, and with nitrogen can put it further. Its conduction edge passes over up to as many empty levels that are spread over fewer than ten atoms.", "run_times": ["r²SCAN and HSE06 on the channel's crystal (4 atoms): 11 s on 16 vCPUs (Intel Xeon).", "melt, quench and vibrations of the glass with PET-MAD, 6 runs (106 atoms): 1,883 to 1,983 s each on 4 vCPUs (AMD EPYC).", "r²SCAN relaxation of the glass in the DFT code, 6 runs (106 atoms): 200 to 492 s each on 16 vCPUs (AMD EPYC, Intel Xeon).", "levels of the glass in the DFT code, once with HSE06 and twice with dielectric-dependent PBE0, 6 runs (106 atoms): 253 to 581 s each on 16 vCPUs (AMD EPYC, Intel Xeon).", "melt and quench of the insulator on the channel with PET-MAD, 10 runs (291 atoms): 718 to 1,603 s each on 16 vCPUs (AMD EPYC, Intel Xeon).", "r²SCAN relaxation of the stack in the DFT code, 10 runs (381 atoms): 400 to 1,155 s each on 16 vCPUs (AMD EPYC, Intel Xeon)."]}